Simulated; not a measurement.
{"formula": "TiMoN2", "space_group": "P4/mmm", "property": "optical response and colour of a metal", "method": {"name": "r²SCAN", "program": "dft", "known_error": "In our tests on 21 metals, its reflectance near 633 nm missed the measured one by 4 percentage points in the median, but by 19 to 28 in copper, TiN and AuAl₂, and in an earlier test by 38 in VN."}, "notes": ["The spectrum is that of independent particles, without local fields or spin–orbit coupling. The free electrons' damping isn't calculated, but taken as 0.1 eV. The transitions between bands are smeared by 0.1 eV, and their lifetimes, which would smooth peaks and dips, are left out.", "A reflectance is a flat surface's at normal incidence, and the colour is that of its mirror reflection in daylight. They and ε are means over polarisations. The film is free-standing and has that mean ε, and the sunlight is AM1.5G. The sphere is far smaller than the wavelength, and a value for a range is a mean over photon energy.", "These are the figures of the magnetic order that is given, and can change much with that order. The plasma energy and colour can be far off if the moments are false.", "The lowest plasmon is taken as the first energy at which ε₁ rises through zero with an ε₂ under 2, or under 5 if that zero is sharp. The strongest peak of energy loss can lie far higher. Over 8 eV ε₁ often grazes zero, so the plasmon can be many eV wide, and another zero could have counted. Its energy hasn't been tested against measurement."], "caution": "The crystal's structure or ground state is in some doubt; see the notes after the results.", "values": {"unscreened_plasma_energy_of_free_electrons_eV": 6.18, "least_unscreened_plasma_energy_over_polarisations_eV": 6.03, "polarisation_of_plasmon_and_onset": "none, as they are those of the mean ε", "lowest_plasmon_eV": 12.61, "interband_onset_eV": null, "reflectance_percent": {"450 nm": 65, "550 nm": 76, "633 nm": 77, "650 nm": 78}, "permittivity_at_633_nm": {"ε1": -18, "ε2": 14}, "interband_ε2": {"0.5 eV": 54, "0.75 eV": 81, "1 eV": 68, "1.25 eV": 46, "1.5 eV": 26, "2 eV": 13, "3 eV": 4.0, "5 eV": 6.6}, "plasmonic_quality_−ε1/ε2_at_633_nm": 1.3, "colour_CIELAB": {"L*": 89, "a*": -2, "b*": 8, "C*": 9}, "sunlight_absorbed_by_an_opaque_piece_percent": 25, "daylight_through_a_10_nm_film_percent": 32, "width_of_hyperbolic_range_eV": 0.0, "absorption_of_a_small_sphere_in_water_um2_per_um3": {"400 to 700 nm": 29, "700 to 1350 nm": 2.3}, "mean_interband_ε2_from_800_to_2500_nm": 58}, "structure": {"cell": {"a": 3.03, "c": 4.3}, "sites": [["Ti", "1a", 0, 0, 0], ["Mo", "1d", 0.5, 0.5, 0.5], ["N", "1b", 0, 0, 0.5], ["N", "1c", 0.5, 0.5, 0]], "relaxed_in": "r²SCAN", "starting_structure": "an ordered model of a disordered alloy, made by putting other elements into a structure from the Materials Project or the Crystallography Open Database and relaxing it with the learned potential PET-OMat"}, "ground_state": {"method": "r²SCAN", "program": "dft", "energy_above_hull_meV_per_atom": 195, "magnetic_order": "antiferromagnetic"}, "notes_on_the_results": {"notes": ["The free electrons' plasma energy is 6.18 eV (6.0 across c and 6.5 along c). The mean ε₁ first rises through zero at 3.29 eV, but with an ε₂ of 4.7 that is too damped to count as a plasmon. With such a loss a zero counts only if its width is under a fifth of its energy, and this one's width is 1.29 eV. The lowest zero that is sharp, or has little loss, is the plasmon at 12.61 eV.", "Up to 8 eV, the mean ε₂ of the transitions between bands has local peaks of 81 at 0.8 eV and 6.6 at 3.8 eV. It is already over 1 at 0.3 eV, the lowest energy that is looked at, so no onset is given. A clear window, in which it stays under 1 just above the plasmon, is looked for only where the plasmon lies under 5 eV.", "Between 0.5 and 5 eV, a small sphere of it in water absorbs with its most prominent peak at 3.01 eV, where its cross-section for each volume is 77 μm² per μm³ and ε is −2.6 + 3.7i for the polarisation that absorbs most. The sphere's plasmon needs ε₁ near −3.5 and a small ε₂.", "From 3.25 eV to 3.31 eV, ε₁ is negative for one polarisation and positive for another. But to count as hyperbolic it has to be larger in size than ε₂ in both, and no such range is 0.05 eV wide. Within that stretch it comes nearest at 3.27 eV, where ε is −0.29 + 4.8i across c and 0.20 + 4.3i along c.", "The remaining notes are on the crystal's structure and ground state.", "Only some starts reach its moments, and DFT often gives such a metal moments that the real one lacks, so this one's may not be real."]}, "run_times": {"this_property": ["r²SCAN single point with independent-particle optics (8 atoms, 1,024 k-points, 48 empty bands, spin-polarised): 13 min on 4 vCPUs (AMD EPYC)."]}}